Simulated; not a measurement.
{"series": "Ru in place of Al at the interfaces of Al3Sc (L12)", "what_changes": "the other material or the faces that meet", "about": "These values are gathered from the members' own records, and the series may have further members that aren't given here. A pair of members is compared in the methods that have both. The methods disagree on it if two put it in opposite orders, each by more than any stated margin, and it's otherwise too close to tell if one is within that margin. Signs are counted likewise. A percentage is null where the mean size is within the margin. Agreement between methods doesn't show that they're right.", "quantities": [{"quantity": "segregation energy, in eV: the guest's lowest form at the interface less its lowest in the bulk, so negative where it's bound", "methods_and_checks": [{"for": ["coincidence interface of Al3Sc(111) with two sheets of graphene"], "about": "r²SCAN+rVV10 relaxations, from a learned potential's search, with the other methods as single points on those structures, scaled to their own lattices. They're at 0 K, with one guest in a small periodic cell. A guest is kept to its named sort of site, in the bulk too, though it may prefer another. In our tests on 6 cases at interfaces, twice the area moved the lowest segregation energy by 0.04 eV on average (8% of the mean size, and at most 0.11 eV), and the change in the work of separation by 0.07 eV on average (8% of the mean size, and at most 0.18 eV). Harder searches on other potentials found a form over 0.05 eV lower, in the bulk or at the interface, in none of 20 random cases, and on the faces in 4 of 20. None of those tests had a compound wire or SiO2. Too few measurements could be compared to pass or fail our segregation energies at interfaces. Against the only one, a loosely measured enthalpy at Al's interface with Al₂O₃, r²SCAN bound the guest too weakly, by 57% of the measured size."}, {"for": ["coincidence interface of Al3Sc(111) with Ti(0001)", "coincidence interface of Al3Sc(111) with N-terminated wurtzite AlN(000-1)", "coincidence interface of Al3Sc(111) with Ru(0001)", "coincidence interface of Al3Sc(111) with Ti-terminated TiN(111)", "coincidence interface of Al3Sc(111) with N-terminated TiN(111)", "coincidence interface of Al3Sc(111) with N-terminated WC-type TaN(0001)", "coincidence interface of Al3Sc(111) with O-terminated α-quartz SiO2(0001)"], "about": "r²SCAN relaxations, from a learned potential's search, with the other methods as single points on those structures, scaled to their own lattices. They're at 0 K, with one guest in a small periodic cell. A guest is kept to its named sort of site, in the bulk too, though it may prefer another. In our tests on 6 cases at interfaces, twice the area moved the lowest segregation energy by 0.04 eV on average (8% of the mean size, and at most 0.11 eV), and the change in the work of separation by 0.07 eV on average (8% of the mean size, and at most 0.18 eV). Harder searches on other potentials found a form over 0.05 eV lower, in the bulk or at the interface, in none of 20 random cases, and on the faces in 4 of 20. None of those tests had a compound wire or SiO2. Too few measurements could be compared to pass or fail our segregation energies at interfaces. Against the only one, a loosely measured enthalpy at Al's interface with Al₂O₃, r²SCAN bound the guest too weakly, by 57% of the measured size."}], "members": [{"member": "coincidence interface of Al3Sc(111) with two sheets of graphene", "note": "A form at the interface that relaxed about 0.3 eV lower isn't counted, since in it the materials mixed.", "r²SCAN+rVV10": 0.41, "rev-vdW-DF2": 0.44, "RPBE+D4": 0.43}, {"member": "coincidence interface of Al3Sc(111) with Ti(0001)", "r²SCAN": 0.2, "PBEsol": 0.22, "RPBE": 0.24}, {"member": "coincidence interface of Al3Sc(111) with N-terminated wurtzite AlN(000-1)", "note": "Unlike atoms of the wire have changed places beside the clean interface, so some may lie on the other element's sites. Sites here are named by their atoms in the clean cell. So a guest or vacancy in such an atom's place is really on the other sublattice, and its binding includes that antisite's removal, while the other element in its place restores the crystal's order.", "r²SCAN": -0.73, "PBEsol": -0.61, "RPBE": -0.58}, {"member": "coincidence interface of Al3Sc(111) with Ru(0001)", "r²SCAN": 0.05, "PBEsol": 0.07, "RPBE": 0.1}, {"member": "coincidence interface of Al3Sc(111) with Ti-terminated TiN(111)", "r²SCAN": 0.27, "PBEsol": 0.29, "RPBE": 0.3}, {"member": "coincidence interface of Al3Sc(111) with N-terminated TiN(111)", "r²SCAN": -0.13, "PBEsol": -0.12, "RPBE": -0.08}, {"member": "coincidence interface of Al3Sc(111) with N-terminated WC-type TaN(0001)", "r²SCAN": -0.22, "PBEsol": -0.22, "RPBE": -0.18}, {"member": "coincidence interface of Al3Sc(111) with O-terminated α-quartz SiO2(0001)", "r²SCAN": -0.54, "PBEsol": -0.21, "RPBE": -0.45}], "agreement": {"margin": 0.05, "all methods": {"on_each_member's_sign": {"agree": 7, "disagree": 0, "too_close_to_tell": 1}, "on_each_pair's_order": {"agree": 20, "disagree": 0, "too_close_to_tell": 1}}, "PBEsol against r²SCAN": {"on_each_member's_sign": {"agree": 6, "disagree": 0, "too_close_to_tell": 1}, "on_each_pair's_order": {"agree": 20, "disagree": 0, "too_close_to_tell": 1}, "mean_difference": 0.0743, "mean_absolute_difference_as_percent_of_the_mean_size": 24.3, "mean_absolute_difference_in_changes_between_members_as_percent_of_their_mean_size": 25.5}, "RPBE against r²SCAN": {"on_each_member's_sign": {"agree": 6, "disagree": 0, "too_close_to_tell": 1}, "on_each_pair's_order": {"agree": 21, "disagree": 0}, "mean_difference": 0.0643, "mean_absolute_difference_as_percent_of_the_mean_size": 21.0, "mean_absolute_difference_in_changes_between_members_as_percent_of_their_mean_size": 9.9}}}, {"quantity": "change in the ideal work of separation, in eV for each guest, when the interface is parted into two free faces, with the guest on the face of the wire", "methods_and_checks": [{"for": ["coincidence interface of Al3Sc(111) with two sheets of graphene"], "about": "r²SCAN+rVV10 relaxations, from a learned potential's search, with the other methods as single points on those structures, scaled to their own lattices. They're at 0 K, with one guest in a small periodic cell. A guest is kept to its named sort of site, in the bulk too, though it may prefer another. In our tests on 6 cases at interfaces, twice the area moved the lowest segregation energy by 0.04 eV on average (8% of the mean size, and at most 0.11 eV), and the change in the work of separation by 0.07 eV on average (8% of the mean size, and at most 0.18 eV). Harder searches on other potentials found a form over 0.05 eV lower, in the bulk or at the interface, in none of 20 random cases, and on the faces in 4 of 20. None of those tests had a compound wire or SiO2. This sort missed its lab check, of the sign of a guest's effect on adhesion. With the guest in the lowest form that counted on either face, r²SCAN (in some cases r²SCAN+rVV10) had the right sign in 12 of 13 cases where it lowers a measured adhesion, and in 6 of 11 where it raises one (3 of 11 before we found values on oxides' faces unsound, and stopped counting them). With the guest kept on the wire's face those were 9 of 13 and 9 of 11. Most of the measurements are loose, and a bare face can be far more reactive than a real one."}, {"for": ["coincidence interface of Al3Sc(111) with Ti(0001)", "coincidence interface of Al3Sc(111) with N-terminated wurtzite AlN(000-1)", "coincidence interface of Al3Sc(111) with Ru(0001)", "coincidence interface of Al3Sc(111) with Ti-terminated TiN(111)", "coincidence interface of Al3Sc(111) with N-terminated TiN(111)", "coincidence interface of Al3Sc(111) with N-terminated WC-type TaN(0001)", "coincidence interface of Al3Sc(111) with O-terminated α-quartz SiO2(0001)"], "about": "r²SCAN relaxations, from a learned potential's search, with the other methods as single points on those structures, scaled to their own lattices. They're at 0 K, with one guest in a small periodic cell. A guest is kept to its named sort of site, in the bulk too, though it may prefer another. In our tests on 6 cases at interfaces, twice the area moved the lowest segregation energy by 0.04 eV on average (8% of the mean size, and at most 0.11 eV), and the change in the work of separation by 0.07 eV on average (8% of the mean size, and at most 0.18 eV). Harder searches on other potentials found a form over 0.05 eV lower, in the bulk or at the interface, in none of 20 random cases, and on the faces in 4 of 20. None of those tests had a compound wire or SiO2. This sort missed its lab check, of the sign of a guest's effect on adhesion. With the guest in the lowest form that counted on either face, r²SCAN (in some cases r²SCAN+rVV10) had the right sign in 12 of 13 cases where it lowers a measured adhesion, and in 6 of 11 where it raises one (3 of 11 before we found values on oxides' faces unsound, and stopped counting them). With the guest kept on the wire's face those were 9 of 13 and 9 of 11. Most of the measurements are loose, and a bare face can be far more reactive than a real one."}], "members": [{"member": "coincidence interface of Al3Sc(111) with two sheets of graphene", "note": "A form at the interface that relaxed about 0.3 eV lower isn't counted, since in it the materials mixed.", "r²SCAN+rVV10": 0.03, "rev-vdW-DF2": 0.01, "RPBE+D4": -0.01}, {"member": "coincidence interface of Al3Sc(111) with Ti(0001)", "note": "In r²SCAN, PBEsol and RPBE, on the faces, the cell without the guest is magnetic, and the guest can change its moments. The clean Al3Sc parts more easily within itself, so this isn't where the joint would break, and its own atoms may also gain by staying on the other face.", "r²SCAN": 0.2, "PBEsol": 0.17, "RPBE": 0.22}, {"member": "coincidence interface of Al3Sc(111) with N-terminated wurtzite AlN(000-1)", "note": "In r²SCAN, PBEsol and RPBE, on the faces, the cell without the guest is magnetic, and the guest can change its moments. The clean Al3Sc parts more easily within itself, so this isn't where the joint would break, and its own atoms may also gain by staying on the other face. So its faces are metastable, and the value of a guest that disturbs them is unsure by up to about 0.4 eV. Unlike atoms of the wire have changed places beside the clean interface, so some may lie on the other element's sites. Sites here are named by their atoms in the clean cell. So a guest or vacancy in such an atom's place is really on the other sublattice, and its binding includes that antisite's removal, while the other element in its place restores the crystal's order.", "r²SCAN": 0.52, "PBEsol": 0.56, "RPBE": 0.49}, {"member": "coincidence interface of Al3Sc(111) with Ru(0001)", "note": "The clean Al3Sc parts more easily within itself, so this isn't where the joint would break, and its own atoms may also gain by staying on the other face.", "r²SCAN": 0.38, "PBEsol": 0.36, "RPBE": 0.39}, {"member": "coincidence interface of Al3Sc(111) with Ti-terminated TiN(111)", "note": "In r²SCAN, PBEsol and RPBE, on the faces, the cell without the guest is magnetic, and the guest can change its moments. The clean Al3Sc parts more easily within itself, so this isn't where the joint would break, and its own atoms may also gain by staying on the other face.", "r²SCAN": 0.15, "PBEsol": 0.13, "RPBE": 0.18}, {"member": "coincidence interface of Al3Sc(111) with N-terminated TiN(111)", "note": "The clean Al3Sc parts more easily within itself, so this isn't where the joint would break, and its own atoms may also gain by staying on the other face.", "r²SCAN": 0.56, "PBEsol": 0.55, "RPBE": 0.57}, {"member": "coincidence interface of Al3Sc(111) with N-terminated WC-type TaN(0001)", "note": "The clean Al3Sc parts more easily within itself, so this isn't where the joint would break, and its own atoms may also gain by staying on the other face. So its faces are metastable, and the value of a guest that disturbs them is unsure by up to about 1.4 eV.", "r²SCAN": 0.64, "PBEsol": 0.64, "RPBE": 0.66}, {"member": "coincidence interface of Al3Sc(111) with O-terminated α-quartz SiO2(0001)", "note": "In r²SCAN, PBEsol and RPBE, on the faces, the cell without the guest is magnetic, and the guest can change its moments. The clean Al3Sc parts more easily within itself, so this isn't where the joint would break, and its own atoms may also gain by staying on the other face. So its faces are metastable, and the value of a guest that disturbs them is unsure by up to about 3.8 eV. The bare oxygen-rich face is far more reactive than a real one, and the lowest way of pairing its oxygens wasn't searched for.", "r²SCAN": 0.59, "PBEsol": 0.26, "RPBE": 0.57}], "agreement": {"margin": 0.05, "all methods": {"on_each_member's_sign": {"agree": 7, "disagree": 0, "too_close_to_tell": 1}, "on_each_pair's_order": {"agree": 15, "disagree": 2, "too_close_to_tell": 4}}, "PBEsol against r²SCAN": {"on_each_member's_sign": {"agree": 7, "disagree": 0}, "on_each_pair's_order": {"agree": 15, "disagree": 2, "too_close_to_tell": 4}, "mean_difference": -0.0529, "mean_absolute_difference_as_percent_of_the_mean_size": 14.8, "mean_absolute_difference_in_changes_between_members_as_percent_of_their_mean_size": 48.6}, "RPBE against r²SCAN": {"on_each_member's_sign": {"agree": 7, "disagree": 0}, "on_each_pair's_order": {"agree": 17, "disagree": 0, "too_close_to_tell": 4}, "mean_difference": 0.00571, "mean_absolute_difference_as_percent_of_the_mean_size": 4.6, "mean_absolute_difference_in_changes_between_members_as_percent_of_their_mean_size": 11.1}}}]}